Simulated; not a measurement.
{"formula": "CaTi3Bi4", "space_group": "Fmmm", "property": "plasma frequency and Fermi velocity", "method": {"name": "r²SCAN", "program": "The DFT code and BoltzTraP2 26.3.1", "known_error": "In our tests on 28 metals, its plasma frequencies missed the measured ones by 13% in the median and were mostly too high, most of all in the magnets Fe and FeSn, at 1.7 and 2.6 times the measured."}, "notes": ["BoltzTraP2 interpolated the bands from 312 irreducible k-points. The sums over the Fermi surface are at 300 K, without spin–orbit coupling. The plasma frequency is Drude's, unscreened. All electrons are taken to have one mean free path λ, which isn't calculated. Correlations that make electrons heavier are left out."], "values": {"plasma_frequency_eV": 2.41, "rms_fermi_velocity_1e5_m_per_s": 4.03, "resistivity_times_mean_free_path_1e-16_ohm_m2": 34.5, "lowest_plasma_frequency_eV": 0.56, "highest_plasma_frequency_eV": 2.96, "resistivity_times_mean_free_path_along_best_axis_1e-16_ohm_m2": 23.3, "resistivity_times_mean_free_path_along_worst_axis_1e-16_ohm_m2": 590}, "structure": {"cell": {"a": 5.941, "b": 10.398, "c": 25.268}, "sites": [["Ca", "8i", 0, 0, 0.1951], ["Ti", "8i", 0, 0, 0.4097], ["Ti", "16j", 0.25, 0.25, 0.0935], ["Bi", "8h", 0, 0.3302, 0], ["Bi", "8i", 0, 0, 0.0681], ["Bi", "16m", 0, 0.1601, 0.3155]], "relaxed_in": "r²SCAN", "starting_structure": "a calculated one from the Open Quantum Materials Database"}, "ground_state": {"method": "r²SCAN", "program": "dft", "energy_above_hull_meV_per_atom": 0, "magnetic_order": "none"}, "notes_on_the_results": {"notes": ["The plasma frequency is 2.96 eV along a, 2.91 along b and 0.56 along c, with a root mean square of 2.41.", "The resistivity times λ is 23.3 × 10⁻¹⁶ Ω m² along a, 23.7 along b and 590 along c, with a harmonic mean of 34.5."]}, "run_times": {"this_property": ["r²SCAN single point with band energies, 5 runs (16 atoms, 120 k-points): from 24 s (bands at 48 k-points) to 50 s (bands at 320 k-points) on 16 vCPUs, summing to 2.9 min.", "BoltzTraP2, band interpolation and Boltzmann transport, 3 runs (16 atoms, 8 bands): from 2 s (48 irreducible k-points) to 3 s (312 irreducible k-points) on 4 vCPUs (AMD EPYC), summing to 7 s.", "Together these used 47 vCPU-minutes."]}}